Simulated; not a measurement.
{"formula": "Co5Pt4", "space_group": "I4/mmm", "property": "orbital make-up of the electronic states", "method": {"name": "r²SCAN, with Löwdin's projections of the states", "program": "our DFT code", "known_error": "In our tests on 61 crystals, our DFT code and VASP agreed within 0.05 eV on a centre and 1 point on a share nine times in ten, but another choice of orbitals often changes a share by 10 to 60% of itself, and typically moves a centre by 0.1 eV, or by 0.3 for an early metal's d and 0.7 for a metal's p."}, "notes": ["Our DFT code projects the states on free atoms' orbitals, made orthogonal by Löwdin's method, and our own script averages over energy, so counts and shares are approximate.", "A shell's centre is the mean energy of the middle 80% of its filled states, over all its element's atoms, and its marks are the means around their 10% and 90% points. Its count includes its share of the bonds, so a formally empty shell has one too.", "Energies are from the Fermi level, and states are counted down to −12 eV. A shell may have gaps between its marks, so its centre is a mean and needn't be a level. Weight in a distant band can pull a mark far out, and the centre too.", "Densities of states are of both spins, and are converged to about 5%, except beside narrow peaks and in dips. Those at the Fermi level are averaged over about 0.1 eV, so beside a steep edge they take in its tail.", "The rest of the states lies in shells that aren't named, such as most elements' outer s, or in no orbital, as between the atoms. Most metals' empty p shells aren't projected on, so their neighbours' counts and shares take in part of that weight.", "These states are calculated without spin–orbit coupling, which would split Pt 5d.", "The remaining notes are on the crystal's structure and ground state.", "r²SCAN puts the magnetic metals Cr, Fe and Co too low in energy beside many of their compounds, so one that has been made can seem unstable, most of all where that element is among its competing phases.", "r²SCAN can give a metal moments that are too large, or that the real one lacks, and can choose the wrong order."], "structure": {"cell": {"a": 7.86, "c": 3.794}, "sites": [["Co", "2a", 0, 0, 0], ["Co", "8h", 0.3431, 0.3431, 0], ["Pt", "8i", 0.3201, 0, 0]], "relaxed_in": "r²SCAN", "starting_structure": "a calculated one from the Alexandria database"}, "values": {"filled_shells": {"Co 3d": {"electrons_per_atom": 7.6, "centre_eV": -2.89, "lower_mark_eV": -5.2, "upper_mark_eV": -0.8}, "Pt 5d": {"electrons_per_atom": 9.0, "centre_eV": -3.69, "lower_mark_eV": -6.1, "upper_mark_eV": -1.1}}, "states_at_the_fermi_level_per_eV_per_atom": 0.78, "mean_states_per_eV_per_atom_in_ranges_from_the_fermi_level": {"−1.5 to 0 eV": 1.2, "−0.3 to 0 eV": 0.78, "0 to 0.3 eV": 0.8, "0 to 1.5 eV": 0.96}, "shares_at_the_fermi_level_percent": {"Co 3d": 66, "Pt 5d": 22, "the rest": 11}, "states_at_the_fermi_level_per_eV_per_atom_of_its_element": {"Co 3d": 0.93, "Pt 5d": 0.39}}, "ground_state": {"method": "r²SCAN", "program": "our DFT code", "energy_above_hull_meV_per_atom": 22, "magnetic_order": "ferromagnetic"}, "notes_on_the_results": {"notes": ["Within 1.5 eV of the Fermi level the density of states, per eV and atom and averaged over about 0.1 eV, is highest (1.78) at −1.40 eV. Within 1.5 eV of the Fermi level it is lowest (0.38) at the upper end of that range."]}, "run_times": {"this_property": ["Our DFT code, r²SCAN single point with density of states (9 atoms, 10×10×10 k-mesh, 19×19×19 k-mesh for the density of states, spin-polarised): 3.1 min on 16 vCPUs (Intel Xeon)."]}}